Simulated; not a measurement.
{"step": "TiCpNCl2* → TiCpNCl* + Cl*", "abbreviations": {"Cp": "cyclopentadienyl, C5H5"}, "face": "TiN(100)", "about": "Part of a network of reactions for the thermal atomic layer deposition of TiN on itself. The slab was cut from the crystal at rev-vdW-DF2's lattice (a = 4.230 Å), and is 6.4 Å thick, with its lowest 50% of atoms held and N and Ti outermost. In rev-vdW-DF2 it had the lowest surface energy of 6 endings with the film's own formula, of 6 low-index faces that aren't polar, each in its smallest cell. In rev-vdW-DF2's tests of this slab with Cl, CO and an adatom, a finer k-mesh than the energies' moved an energy of adsorption by up to 0.03 eV (1.4%), a wider cell (where the site was the same) by 0.010 eV (0.5%), and more held layers by 0.12 eV (6.2%), where the percentages are of those energies' mean size. Its low work function can bring the program's warning of density in the vacuum, but 7.5 Å more vacuum moved the energies of NH₃, NH₂ and Br by under 0.001 eV (0.1% of their binding). Vibrations are taken on a rigid slab, so by the reduced mass the stretch of a bond to one of its N, other than H's, can be a quarter or more too low.", "method": "Plane-wave PAW DFT in our DFT code. rev-vdW-DF2 made the structures and vibrations, from starts that learned potentials proposed, and r²SCAN+rVV10, optB88-vdW and RPBE are single points on those structures. optB88-vdW is close kin to rev-vdW-DF2, so their agreement shows little, and RPBE has no dispersion, so it binds large fragments too weakly. A star marks what is adsorbed. Each fragment is alone in its cell on a clean face, where a film that grows is crowded and rough. Energies are electronic, with no zero-point energy unless they say so. The slab is Ti48N48, with its lowest 48 atoms held, in a cell of 1.07 nm² by 25 Å, with a dipole correction. Its k-mesh is 2×2 shifted for structures and 3×3 for energies, which are extrapolated from a Gaussian smearing of 0.2 eV. Each energy had a search for lower electronic states. rev-vdW-DF2's also tested for a magnet, and the other methods have spin only where it found one. Wavenumbers are with the slab held still, so by the reduced mass the stretch of a bond to one of its atoms is too low, by up to about half where that atom is much the lighter. Reactants and products are each at their lowest found, and apart, from runs that aren't among those timed here. Atoms count as bonded within 1.22 times the sum of their covalent radii plus 0.1 Å, and hollows of different stacking aren't told apart.", "search": "The learned potential PET-MAD began 18 scans and 40 guesses with the bonds half made, and refined the lowest, which it also tried at 24 other places. Another learned potential climbed from 32 copies of the lowest tops. DFT tried 3 of the lowest paths, and a lower one may exist. Moves between sites and conformers are taken to be faster than the step. One calculator jumped between all these structures, which is the likely cause of any warning on its trajectory's energy.", "known_errors": ["Against 15 barriers of small molecules on Ru, Rh, Ir and NiAl, derived from measurements (three are those of functionals that match molecular beams, one of them RPBE), the mean absolute error was 0.41 eV (46% of the mean size) in rev-vdW-DF2, 0.50 (55%) in r²SCAN+rVV10, 0.35 (39%) in optB88-vdW and 0.16 (18%) in RPBE. On average rev-vdW-DF2 put the 7 from the gas 0.56 eV (77%) too low, the 5 splittings on the surface 0.29 eV (31%) too low and the 3 recombinations 0.28 eV (22%) too high. In rev-vdW-DF2, 29 differences between them of over 0.2 eV (0.87 on average) were 58% off, and 86% had the right sign. So rev-vdW-DF2 missed our pass mark (0.2 eV and 25%, with differences under 50% off and 85% right in sign). RPBE met it. Trends between faces are barely tested. No measured case had a halogen, a precursor or a large ligand, or was on Mo or a silicide.", "In all 26 whole reactions that were checked against tabulated enthalpies (of metal halides, carbonyls and RuO₄), all four methods put the way from the gaseous precursor to the film too far uphill, by a mean 1.6 to 1.9 eV a molecule (47% to 57% of the mean size). Their spread doesn't show this error, and how it's shared among the steps is unknown.", "A random 162 steps were searched again on PET-MAD alone, about three times as hard and from another seed. In rev-vdW-DF2 its top was over 0.1 eV lower (about 14% of a typical barrier) in 24, and that much higher in 11. Only 10 of the lower ones were converged saddles that lead to the products, and those were at most 0.5 eV lower.", "As a test of the program alone, VASP made r²SCAN+rVV10 single points on the same structures for 1099 steps of smaller fragments without spin. Its barriers differed from our DFT code's by a mean 0.004 eV (0.6% of their mean size), and by at most 0.03."], "outcome": "The top is a saddle that was converged on DFT's forces, with a negative curvature along its mode. DFT relaxations from its two sides gave the structures before and after it. Those could stop at 0.05 eV/Å, so either may be a shelf and no true minimum.", "top_above_the_reactants_eV": {"rev-vdW-DF2": 0.53, "r²SCAN+rVV10": 0.55, "optB88-vdW": 0.54, "RPBE": 0.82, "range": "0.29 eV, 48% of their mean size (0.02 eV without RPBE)"}, "reaction_energy_eV": {"rev-vdW-DF2": -0.28, "r²SCAN+rVV10": -0.35, "optB88-vdW": -0.27, "RPBE": 0.15, "range": "0.50 eV, 190% of their mean size (0.08 eV without RPBE)", "signs": "differ, but only by RPBE's"}, "rates": {"about": "By transition-state theory, at kT/h over the highest in free energy of the top and the two sides, with no tunnelling, diffusion or count of equivalent paths. Where two fragments meet, a constant is per site, and is to be multiplied by both coverages. The adsorbate's atoms vibrate harmonically on a rigid slab, with imaginary modes and those under 50 cm⁻¹ raised to that, which understates the entropy of what is loosely bound.", "°C": [200, 300, 400], "forward": {"rev-vdW-DF2_zero_point_change_to_the_top_eV": 0.0, "rev-vdW-DF2_prefactor_over_the_top_at_300_°C_per_s": "6.7e+11", "log10_rate_constant_per_s": {"rev-vdW-DF2": [6.2, 7.2, 7.9], "r²SCAN+rVV10": [6.0, 7.0, 7.8], "optB88-vdW": [6.2, 7.2, 7.9], "RPBE": [3.1, 4.6, 5.7], "range": [3.1, 2.6, 2.2], "range_without_RPBE": [0.2, 0.2, 0.1]}}, "backward": {"rev-vdW-DF2_zero_point_change_to_the_top_eV": 0.0, "rev-vdW-DF2_prefactor_over_the_top_at_300_°C_per_s": "3.5e+12", "log10_rate_constant_per_s": {"rev-vdW-DF2": [3.8, 5.3, 6.4], "r²SCAN+rVV10": [2.9, 4.6, 5.8], "optB88-vdW": [3.9, 5.4, 6.5], "RPBE": [5.3, 6.6, 7.5], "range": [2.4, 2.0, 1.7], "range_without_RPBE": [1.0, 0.8, 0.7]}}}, "in_rev-vdW-DF2": {"apart": {"TiCpNCl2*": "Ti to 1 Ti; Cl to 1 Ti (×2); N to 1 Ti", "TiCpNCl*": "Ti to 1 N and 4 Ti; Cl to 1 Ti; N to 1 Ti", "Cl*": "Cl to 1 Ti"}, "along_the_path": {"before": {"eV_against_the_top_on_the_structures_mesh": -0.39, "parting_Ti1–Cl13_Å": 2.42, "bonded": "Ti to 1 Ti; Cl to 1 Ti (×2); N to 1 Ti"}, "top": {"eV_against_the_top_on_the_structures_mesh": 0.0, "parting_Ti1–Cl13_Å": 2.71, "bonded": "Ti to 1 N and 1 Ti; Cl to 1 Ti (×2); N to 1 Ti"}, "after": {"eV_against_the_top_on_the_structures_mesh": -0.8, "parting_Ti1–Cl13_Å": 4.93, "bonded": "Ti to 1 N and 4 Ti; Cl to 1 Ti (×2); N to 1 Ti"}}, "at_the_top": {"bonds_to_the_slab_Å": {"Ti1–N(s)": [2.6], "Ti1–Ti(s)": [2.98], "Cl12–Ti(s)": [2.57], "Cl13–Ti(s)": [2.4], "N14–Ti(s)": [1.79]}, "own_bonds_Å": {"Ti1–C2": 2.45, "Ti1–C4": 2.4, "C2–C4": 1.42, "Ti1–C6": 2.39, "C4–C6": 1.42, "Ti1–C8": 2.39, "C6–C8": 1.42, "Ti1–C10": 2.46, "C2–C10": 1.41, "C8–C10": 1.42, "Ti1–Cl12": 2.41, "Ti1–Cl13": 2.71, "Ti1–N14": 1.78}, "bader_charge_e": -1.16, "bader_charges_e": {"Ti1": 1.75, "C2": -0.14, "C4": -0.16, "C6": -0.09, "C8": -0.15, "C10": -0.11, "Cl12": -0.66, "Cl13": -0.69, "N14": -1.16}, "work_function_eV": {"clean": 3.17, "with_it": 4.11}, "d_band_centre_of_the_bonded_atoms_when_clean_eV": 0.79, "largest_move_of_a_slab_atom_Å": 0.4, "wavenumbers_cm-1": "25i 41 57 80 87 118 143 153 166 174 236 246 270 278 299 349 591 595 639 769 779 784 797 830 831 878 890 1007 1009 1052 1056 1128 1250 1356 1363 1428 1430 3119 3136 3143 3161 3168", "structure_Å": "Ti1 0.00 0.00 2.64; C2 -1.89 0.51 4.12; H3 -2.67 1.19 3.78; C4 -1.86 -0.90 3.88; H5 -2.61 -1.48 3.35; C6 -0.67 -1.40 4.46; H7 -0.33 -2.43 4.42; C8 0.05 -0.31 5.01; H9 1.02 -0.37 5.50; C10 -0.73 0.86 4.83; H11 -0.43 1.87 5.11; Cl12 2.28 0.77 2.54; Cl13 -0.50 2.65 2.38; N14 0.40 -1.62 2.03; Ti(s) 0.34 -1.74 0.25; N(s) -0.10 0.37 0.08; Ti(s) 2.01 0.79 -0.01; Ti(s) -0.50 2.49 -0.02"}}, "run_times": ["a search for a fragment's poses with the learned potential PET-MAD (110 atoms): 793 s on 16 vCPUs (Intel Xeon).", "a search for a step's saddles with the learned potential PET-MAD (110 atoms): 1,680 s on 16 vCPUs (Intel Xeon).", "rev-vdW-DF2 search for a saddle and its ends in our DFT code, with the learned potential PET-MAD choosing the steps, 2 runs (110 atoms): 585 to 2,921 s each on 16 vCPUs (AMD EPYC, Intel Xeon).", "rev-vdW-DF2 relaxation of a slab in our DFT code (96 atoms): 72 s on 16 vCPUs (Intel Xeon).", "rev-vdW-DF2 single point on a slab in our DFT code, with a search for lower electronic states, 3 runs (96 to 110 atoms): 53 to 1,181 s each on 16 vCPUs (AMD EPYC, Intel Xeon).", "r²SCAN+rVV10 single point on a slab in our DFT code, with a search for lower electronic states, 2 runs (96 to 110 atoms): 141 to 152 s each on 16 vCPUs (AMD EPYC).", "optB88-vdW single point on a slab in our DFT code, with a search for lower electronic states, 2 runs (96 to 110 atoms): 53 to 81 s each on 16 vCPUs (AMD EPYC).", "RPBE single point on a slab in our DFT code, with a search for lower electronic states, 2 runs (96 to 110 atoms): 62 to 125 s each on 16 vCPUs (AMD EPYC, Intel Xeon).", "searches for saddles and their ends with a learned potential, and not DFT (110 atoms): 24 s on one shared H100.", "rev-vdW-DF2 force constants of an adsorbate by finite differences in our DFT code, 3 runs (110 atoms): 479 to 1,700 s each on 16 vCPUs (AMD EPYC, Intel Xeon)."]}